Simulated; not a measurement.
{"property": "adsorption energy", "adsorbate": "AlMe3", "adsorbate_name": "trimethylaluminium", "adsorbate_formula": "C3H9Al", "surface": "bare α-Al₂O₃(0001)", "series": ["Adsorption of the methylaluminium chlorides on bare α-Al₂O₃(0001), changing the number of Cl", "Adsorption of compounds of Al on bare α-Al₂O₃(0001), changing the ligands", "Adsorption of the compounds MMe3 on bare α-Al₂O₃(0001), changing the central atom M", "Adsorption of AlMe3 on bare oxides, changing the oxide", "Adsorption of AlMe3 on bare Al₂O₃, changing its form and face", "Adsorption of AlMe3 on α-Al₂O₃(0001), changing how the surface is ended"], "definition": "The energy of the slab with one adsorbate, less those of the relaxed clean slab and the free adsorbate, so that a negative one means binding. It has no zero-point, thermal or spin–orbit term.", "method": "Plane-wave PAW DFT, with a dipole correction and Gaussian smearing of 0.01 eV, extrapolated to none. r²SCAN+rVV10 relaxed the slabs at a cutoff of 570 eV with the Γ point. rev-vdW-DF2, RPBE-D3, HSE06-D3 and ωB97M-V are self-consistent single points on those structures, at 510 eV (570 for ωB97M-V). D3 is the dftd3 library's, with zero damping for RPBE and Becke–Johnson damping for HSE06. The free adsorbate is in a box, at Γ, relaxed from a conformer that the learned potential OrbMol chose. The DFT code's cutoffs are the middle of a smooth edge, and its single points have its search for lower electronic states. The slab's runs have no spin, and that with the adsorbate was tested for a magnetic state.", "slab": "The slab was cut from the bulk crystal, with 4 Al–O₃–Al layers, of which the lowest is held. Its back is bare and relaxed. Its cell has 56 Al and 84 O, and one adsorbate on one side, which is 0.73 per nm².", "search": "The learned potential PET-MAD with D3 and another learned potential proposed poses from 240 starts and 72 further moves. DFT took a few steps in 14 trials, and went on to relax 2. The search was for the whole molecule, and didn't look for its reactions, whose products may lie much lower. Starts were put in contact, so a barrier may lie between the gas and a structure here.", "known_errors": "Against 25 measured energies of small molecules on bare MgO, TiO₂ and ZnO, r²SCAN+rVV10 passed our check. It missed them by 0.12 eV on average (20% of their mean), always binding too strongly, and changes between like cases by 0.08 eV (23%). The other methods' errors in the energies were 9% in rev-vdW-DF2, 17% in RPBE-D3, 24% in HSE06-D3 and 19% in ωB97M-V. None of those adsorbates had Al, so this case counts as unchecked. In 76 adsorptions of molecules on silicon and, less often, its oxide and nitride, mostly weak ones, the mean differences from our values corrected to CCSD(T) were 8% (0.05 eV) for r²SCAN+rVV10, 10% for rev-vdW-DF2, 12% for ωB97M-V, 15% for RPBE-D3 and 17% for HSE06-D3. In 70 random cases, two searches that were at least as thorough as this one differed by over 0.05 eV in five (by up to 1.2 eV, or about 50%), and in a sixth only one of them found a minimum with the molecule whole. So a lower structure is missed in a few per cent or more. In 25 cases, 1.3 to 2 times the area moved the energy by 0.02 eV on average (1%), and 0.19 at most. In 27 cases on nine crystalline faces, a slab half as thick again moved it by 0.01 eV on average (1%) and 0.08 at most, but on rutile TiO₂(110) the thickness moved it by up to 0.3 eV (12%).", "notes": ["The energies count from a single molecule, but its vapour can be largely dimers or larger clusters, from which it would bind less strongly."], "adsorption_energy_eV": {"r²SCAN+rVV10": -3.96, "rev-vdW-DF2": -3.52, "RPBE-D3": -3.42, "HSE06-D3": -4.04, "ωB97M-V": -3.85}, "agreement": "The 5 functionals agree on the sign. They span 0.62 eV, or 16% of r²SCAN+rVV10's value.", "the_same_from_half_of_Al2Me6_eV": {"r²SCAN+rVV10": -3.41, "rev-vdW-DF2": -3.08, "RPBE-D3": -3.01, "HSE06-D3": -3.52, "ωB97M-V": -3.37}, "lower_product_from_another_start": {"about": "So in r²SCAN+rVV10 the whole adsorbate is at best metastable. The barrier to this wasn't calculated and may be high, and other products may lie lower.", "binding": "It is split into CH3Al (bonded to the surface's O) and 2 × CH3 (bonded to the surface's Al). Within the adsorbate 2 Al–C bonds opened. Within the slab 2 Al–O bonds formed.", "energy_from_the_same_zero_eV": {"r²SCAN+rVV10": -4.42, "rev-vdW-DF2": -4.11, "RPBE-D3": -4.04, "HSE06-D3": -4.59, "ωB97M-V": -4.4}}, "log10_of_the_desorption_rate_per_s": {"about": "Only an estimate, which takes the binding energy for the barrier. Its prefactor of 1e16 per second is assumed, and could be off by two or three powers of ten. Each 0.1 eV of error in the energy is about another, and r²SCAN+rVV10 mostly binds too strongly, so the true rate is probably higher, and may lie outside the range. A reaction may come first.", "150 °C": {"r²SCAN+rVV10": -31, "range_over_the_functionals": [-32, -25]}, "300 °C": {"r²SCAN+rVV10": -19, "range_over_the_functionals": [-20, -14]}}, "in_r²SCAN+rVV10": {"geometry": {"about": "A bond here is a distance within 0.4 Å of the sum of two covalent radii, or 0.3 Å with H.", "binding": "Its Al is bonded to 3 O of the surface; 3 of its C are each bonded to 1 Al of the surface.", "bonds_to_the_surface": {"adsorbate Al (which had bonds to 3 C) to surface O (which had bonds to 3 Al)": {"ang": [1.91, 1.91, 1.91], "bond_index_ICOBI": [0.36, 0.36, 0.36]}, "adsorbate C (which had bonds to 1 Al and 3 H) to surface Al (which had bonds to 3 O)": {"ang": [2.13, 2.13, 2.13], "bond_index_ICOBI": [0.41, 0.41, 0.4]}}, "height_of_its_lowest_Al_over_the_outermost_Al_and_O_ang": 1.16, "its_most_changed_bonds_free_and_adsorbed_ang": {"Al–C": [[1.953, 2.248], [1.953, 2.247], [1.953, 2.243]], "C–H": [[1.092, 1.115], [1.092, 1.114], [1.092, 1.114], [1.095, 1.091]]}, "angles_free_and_adsorbed_deg": {"at its bonded Al": [[120.0, 120.0, 120.0], [93.2, 93.5, 93.6]]}, "largest_move_in_the_slab_but_for_H_ang": {"Al": 0.39}, "shortest_distance_to_its_periodic_images_ang": 7.44}, "parts_of_the_energy_eV": {"straining_the_slab": 2.24, "straining_the_adsorbate": 3.58, "joining_the_two_in_those_shapes": -9.78}, "rVV10's_term_within_the_whole_eV": -0.46, "bader_charges_e": {"net_on_the_adsorbate's_atoms": 0.11, "at_its_closest_bonds_before_and_after": {"adsorbate Al (which had bonds to 3 C)": [2.35, 2.52], "surface O (which had bonds to 3 Al)": [-1.71, -1.75], "adsorbate C (which had bonds to 1 Al and 3 H)": [-0.75, -0.83], "surface Al (which had bonds to 3 O)": [2.55, 2.56]}}, "dipole_of_the_free_adsorbate_debye": 0.0, "shift_of_the_vacuum_level_on_adsorption_eV": -0.41, "structure": {"about": "In Å, from the slab's nearest atom, with z along the outward normal.", "cell_ang": [[12.576, 0.0, 0.0], [-6.288, 10.891, 0.0], [0.0, 0.0, 28.0]], "adsorbate": ["Al -1.32 0.53 1.27", "C -2.81 1.69 2.49", "H -2.09 1.72 3.31", "H -3.61 0.99 2.75", "H -3.29 2.68 2.64", "C 0.42 1.25 2.49", "H 0.11 0.60 3.31", "H 0.20 2.28 2.74", "H 1.53 1.18 2.64", "C -1.57 -1.34 2.48", "H -1.96 -0.74 3.32", "H -2.20 -2.25 2.63", "H -0.57 -1.68 2.73"], "nearest_atoms_of_the_slab": ["O 0.00 0.00 0.00", "O -2.44 -0.35 0.00", "O -1.53 1.94 0.00", "Al -2.17 -2.02 0.55", "Al -3.11 2.53 0.56", "Al 1.31 1.07 0.56", "Al -1.32 0.53 -1.41", "O -0.67 -2.64 -0.02", "O 1.09 2.67 -0.02", "O -4.39 1.55 -0.02", "O -3.45 -3.06 0.07", "O -3.37 4.17 0.07", "O 2.85 0.48 0.07", "Al 0.46 -1.56 -0.87", "Al -4.02 0.03 -0.87", "Al -0.41 3.11 -0.87", "O 1.96 -1.96 0.06", "O -0.81 4.61 0.06", "O -5.11 -1.07 0.06", "O -0.92 -1.07 -2.18", "O -2.91 0.98 -2.18", "O -0.14 1.68 -2.18", "O 3.66 3.09 0.06", "O -1.59 -5.06 0.06", "O -6.03 3.56 0.06"]}}, "orbital_levels_from_the_vacuum_eV": {"about": "A thin slab's edges differ from a thick crystal's, and may be those of either face. An empty level within 1.2 eV of the vacuum is left out.", "r²SCAN+rVV10": {"clean_slab_over_the_whole_zone": {"highest_filled": -6.63, "lowest_empty": -1.29}, "free_adsorbate": {"highest_filled": -6.51}, "with_the_adsorbate_on_the_mesh": {"highest_filled": -6.21, "shares_of_those_on_the_adsorbate": [0.0]}}, "HSE06": {"clean_slab_over_the_whole_zone": {"highest_filled": -7.37}, "free_adsorbate": {"highest_filled": -7.15}, "with_the_adsorbate_on_the_mesh": {"highest_filled": -6.96, "shares_of_those_on_the_adsorbate": [0.0]}}}, "runs_below": "They are those on the slab with its adsorbate, and any that ran out of memory. The references' had like inputs, and are left out with their warnings. The first steps were stopped after six on purpose, which the DFT code can call a failure.", "run_times": ["relaxations with a learned potential, and not DFT, 2 runs (153 atoms): 1 to 46 s each on one shared H100.", "anneals by molecular dynamics, and relaxations with a learned potential, and not DFT (153 atoms): 34 s on one shared H100.", "search for poses with the learned potential PET-MAD-S 1.6.0 and D3 (153 atoms): 1,723 s on 16 vCPUs (AMD EPYC).", "r²SCAN+rVV10 first steps from several poses in the DFT code, 4 runs (153 atoms): 123 to 275 s each on 8 vCPUs (AMD EPYC).", "r²SCAN+rVV10 relaxation (153 atoms): 103 s on 8 vCPUs (AMD EPYC).", "r²SCAN+rVV10 single point, 2 runs (153 atoms): 82 to 164 s each on 8 vCPUs (AMD EPYC).", "rev-vdW-DF2 and RPBE single points, 2 runs (153 atoms): 27 to 39 s each on 8 vCPUs (AMD EPYC).", "HSE06 single point, 2 runs (153 atoms): 17 to 21 s each on one H200.", "ωB97M-V single point, 2 runs (153 atoms): 18 to 20 s each on one H200.", "run in the DFT code that needed more memory: 50 s on 8 vCPUs (AMD EPYC)."]}